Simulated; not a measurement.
{"material": "amorphous SiO₂/largely crystalline HfO₂ with an oxide layer of 75% Mg and 25% Sc", "family": "dipole layers between amorphous silica and largely crystalline hafnia", "design": {"dopant": "Mg", "codopant": "Sc", "share": 25}, "added_cations_1e14_per_cm2": {"Mg": 5.44, "Sc": 1.81}, "method": "Learned potentials made this structure. NEP89 quenched the two films, and PET-MAD relaxed them, and then, with every mass set to 25 u, melted the middle of the stack at 5000 K, held it at 3200 K for 4.5 ps, cooled it to 1400 K in 9 ps and then to 100 K, and relaxed it. r²SCAN at 500 eV (PAW, Γ point, dipole correction) then relaxed it for up to 12 steps, towards 0.12 eV/Å. Atoms tagged 0 stayed where the potentials put them, and those tagged 2 moved as one body. The undoped stacks' and crystalline oxides' values were calculated beforehand in the DFT code, with the same PAW files. A threshold shift is the vacuum step of a blank, which is the same stack with a layer of HfO₂, less this stack's.", "check_against_measurements": "This method missed its check: for six elements, differences between mean shifts were 0.32 V off, where 0.25 was allowed and predicting no change gives 0.44. That supports a large change's direction, and not its size. The other quantities are unchecked. Measured with Sc alone, in other stacks: −0.05 V for a whole film of its oxide, with fixed charge taken out (Adachi et al., ECS Transactions 11(4), 157, 2007).", "limits": "There is no silicon channel, gate metal or fixed charge, and the layer was put at the interface by hand. The potentials have no explicit long-range electrostatics. PET-MAD's energies favour large dipoles more than r²SCAN's do, so it probably exaggerates differences between layers. The slab's free faces can set its gap. The melt's height is fixed by an assumed volume for each oxide, which the added thickness mostly repeats.", "note": "This is one small glass. Its step scatters from glass to glass by 0.6 to 1.2 V, depending on the layer, so only the mean of many is a prediction. A state's shares are as the DFT code divides it among the atoms, and another division would give other shares.", "zero_of_the_shifts": "The blank only adds HfO₂ to HfO₂, which should shift nothing, yet its vacuum step lies 0.26 ± 0.05 V from that of the stack with no layer, for an unknown cause. So the zero of these shifts is unsure by about that much, and those from the blank were mostly more negative than the measured ones.", "threshold_shift_of_all_cells_V": {"mean": -0.385, "standard_error": 0.079, "cells": 128, "mean_from_the_stack_with_no_layer": -0.121}, "r2SCAN": {"vacuum_step_hafnia_less_silica_eV": -1.906, "slab_gap_eV": 3.235, "highest_filled_state_shares": {"Si": 0.04, "O": 0.94, "Hf": 0.0, "Mg": 0.01, "Sc": 0.0}, "lowest_empty_state_shares": {"Si": 0.0, "O": 0.46, "Hf": 0.53, "Mg": 0.0, "Sc": 0.01}, "threshold_shift_V": 0.366, "largest_force_left_eV_per_angstrom": 0.078, "dopants": {"Mg": {"effective_coordination_number": 4.32, "oxygen_bond_angstrom": 2.034, "share_of_its_oxygens_on_Si": 0.48, "share_of_its_oxygens_on_Hf": 0.64}, "Sc": {"effective_coordination_number": 5.6, "oxygen_bond_angstrom": 2.114, "share_of_its_oxygens_on_Si": 0.27, "share_of_its_oxygens_on_Hf": 0.82}}, "Si_O_Si_bridges": 41, "oxygens_on_one_Si": 14, "O_O_bonds": 0}, "structure_from_the_learned_potentials": {"cell_angstrom": [10.5, 10.5, 29.0], "elements": "Si O Si O O O O Si Si Si O Si Si O O O O O Si O O O Si Si O O Si O O Si Si O Si O O O O O Si O O Si O O O O O Si Si O O O O Si Si O O O O O O Si Si O O O O Si O Si O O O Hf Hf O Hf Hf O Hf Hf O O O O O O O O O Hf Hf Hf O O O O O O O Hf Hf Hf Hf O O O O Hf O O O Hf O O Hf O O O O O Hf O O O O O Hf O O O O Hf O Hf Hf Hf Hf O O O O O Hf O O O O Mg Sc Mg Mg Mg Mg Sc O O O O Mg O", "tags": "11111001000011011001110101010110000100111000010100101100000111001011101122211121121121111122211112121112121211111212221211212212111211111211122111111111111111111", "positions_angstrom": [[6.384, 6.317, 10.068], [5.876, 8.522, 13.925], [1.478, 3.865, 10.957], [1.943, 6.081, 13.593], [7.022, 0.556, 9.677], [4.228, 0.771, 6.316], [3.615, 0.023, 8.671], [0.604, 6.748, 10.311], [8.544, 1.323, 6.432], [1.654, 8.799, 6.937], [7.317, 7.693, 6.414], [6.32, 3.353, 6.469], [6.76, 4.679, 14.371], [7.36, 2.928, 10.439], [10.498, 6.438, 8.858], [4.982, 1.719, 14.802], [10.081, 7.752, 11.043], [3.289, 8.769, 6.768], [4.272, 9.977, 7.286], [7.451, 7.085, 11.022], [0.315, 0.847, 12.71], [1.714, 6.883, 17.313], [1.027, 1.058, 6.148], [6.281, 2.038, 9.488], [3.034, 5.487, 8.334], [4.814, 2.048, 10.042], [7.544, 6.204, 7.056], [2.141, 7.228, 10.149], [8.376, 9.32, 8.297], [5.484, 1.34, 13.316], [6.727, 3.722, 11.694], [3.107, 3.1, 7.443], [0.102, 6.146, 7.278], [7.594, 2.522, 5.884], [7.888, 10.376, 6.017], [0.126, 2.802, 11.046], [9.104, 5.886, 6.749], [1.35, 9.315, 8.478], [0.331, 1.825, 14.03], [9.696, 0.292, 10.321], [0.57, 5.318, 11.271], [2.081, 4.222, 7.978], [1.308, 1.248, 7.753], [0.946, 4.78, 6.97], [2.177, 1.953, 5.37], [9.582, 1.316, 15.019], [8.712, 1.345, 8.077], [8.688, 7.628, 11.908], [7.343, 9.203, 7.017], [6.665, 4.953, 6.476], [5.681, 2.702, 12.439], [1.139, 9.95, 5.89], [2.395, 3.162, 12.121], [3.374, 6.166, 9.792], [8.544, 0.18, 9.201], [5.803, 9.532, 7.408], [6.145, 2.661, 7.947], [0.892, 7.412, 6.628], [7.179, 6.339, 8.635], [7.617, 4.313, 12.958], [1.529, 3.676, 9.359], [0.26, 1.218, 11.128], [2.012, 0.276, 8.865], [4.918, 3.121, 5.632], [3.162, 5.065, 10.944], [10.025, 1.533, 5.788], [1.749, 0.783, 10.405], [7.164, 9.401, 13.713], [6.029, 4.98, 10.925], [3.613, 2.255, 6.143], [4.852, 6.885, 9.804], [8.195, 9.036, 12.48], [1.974, 9.59, 21.781], [8.98, 7.919, 22.912], [0.241, 5.482, 21.303], [3.707, 6.28, 19.304], [9.002, 2.59, 20.667], [8.698, 2.626, 16.654], [8.99, 4.493, 21.809], [1.956, 7.377, 15.269], [5.506, 7.914, 19.143], [7.231, 6.674, 23.04], [2.077, 1.622, 18.839], [7.263, 1.042, 20.505], [5.478, 1.527, 22.486], [0.292, 8.834, 19.342], [5.529, 9.757, 18.099], [3.637, 1.254, 16.785], [7.291, 8.861, 19.567], [5.522, 1.754, 18.704], [3.721, 0.191, 22.319], [7.222, 0.191, 22.33], [5.478, 7.927, 22.905], [3.432, 8.95, 19.128], [3.735, 3.59, 20.252], [3.188, 8.894, 15.184], [0.025, 3.381, 13.75], [3.733, 9.113, 23.622], [8.924, 1.787, 18.621], [8.981, 1.523, 22.502], [1.778, 2.156, 16.89], [3.787, 5.442, 17.414], [3.903, 0.42, 18.605], [3.741, 5.486, 21.302], [8.908, 9.681, 17.851], [1.98, 1.527, 22.484], [7.172, 6.303, 19.314], [1.969, 7.02, 21.105], [9.686, 9.989, 15.99], [3.832, 1.046, 20.532], [7.255, 1.168, 16.737], [2.193, 4.209, 17.42], [1.958, 2.588, 20.698], [5.491, 4.5, 21.799], [1.747, 1.595, 14.819], [0.22, 0.189, 22.329], [5.471, 7.019, 21.099], [3.73, 6.672, 23.042], [0.021, 5.819, 15.41], [0.226, 9.109, 23.63], [6.852, 0.479, 13.416], [7.254, 0.283, 18.589], [7.22, 9.112, 23.63], [8.117, 9.125, 15.042], [1.99, 4.497, 21.8], [0.231, 6.668, 23.048], [7.238, 3.589, 20.265], [7.246, 5.483, 21.301], [0.249, 3.606, 20.2], [0.654, 0.466, 17.033], [7.318, 5.96, 15.245], [5.479, 9.592, 21.77], [0.108, 5.223, 17.358], [0.204, 6.136, 19.302], [0.142, 5.296, 13.454], [8.976, 7.809, 19.101], [5.496, 2.622, 20.701], [1.977, 7.922, 22.91], [8.704, 4.385, 17.647], [8.993, 6.907, 17.31], [0.175, 1.111, 20.566], [8.983, 7.016, 21.104], [8.974, 9.586, 21.784], [1.876, 7.678, 19.176], [0.222, 8.5, 15.307], [5.228, 4.84, 13.972], [7.169, 3.452, 15.472], [9.172, 6.694, 13.177], [3.386, 0.34, 14.693], [5.572, 2.352, 16.549], [4.96, 7.748, 15.381], [8.908, 7.195, 15.211], [3.61, 4.782, 12.867], [3.518, 1.673, 11.322], [7.114, 5.608, 17.337], [5.379, 4.285, 17.313], [5.496, 7.059, 17.343], [3.64, 6.284, 15.663], [4.151, 0.58, 12.787], [0.01, 0.279, 18.839], [0.106, 3.264, 16.574]]}, "structure_after_r2SCAN": {"cell_angstrom": [10.5, 10.5, 29.0], "elements": "Si O Si O O O O Si Si Si O Si Si O O O O O Si O O O Si Si O O Si O O Si Si O Si O O O O O Si O O Si O O O O O Si Si O O O O Si Si O O O O O O Si Si O O O O Si O Si O O O Hf Hf O Hf Hf O Hf Hf O O O O O O O O O Hf Hf Hf O O O O O O O Hf Hf Hf Hf O O O O Hf O O O Hf O O Hf O O O O O Hf O O O O O Hf O O O O Hf O Hf Hf Hf Hf O O O O O Hf O O O O Mg Sc Mg Mg Mg Mg Sc O O O O Mg O", "tags": "11111001000011011001110101010110000100111000010100101100000111001011101122211121121121111122211112121112121211111212221211212212111211111211122111111111111111111", "positions_angstrom": [[6.338, 6.328, 10.038], [5.745, 8.453, 13.786], [1.406, 3.887, 10.94], [1.772, 6.133, 13.551], [7.021, 0.556, 9.677], [4.228, 0.771, 6.316], [3.615, 0.023, 8.671], [0.566, 6.769, 10.312], [8.544, 1.323, 6.432], [1.654, 8.799, 6.937], [7.317, 7.693, 6.414], [6.32, 3.353, 6.469], [6.601, 4.695, 14.341], [7.326, 2.916, 10.465], [10.498, 6.438, 8.858], [4.836, 1.696, 14.769], [10.025, 7.766, 11.038], [3.289, 8.769, 6.768], [4.272, 9.977, 7.286], [7.375, 7.113, 11.004], [0.245, 0.862, 12.681], [1.539, 6.91, 17.255], [1.027, 1.058, 6.148], [6.272, 2.032, 9.483], [3.034, 5.487, 8.334], [4.803, 2.049, 10.03], [7.544, 6.204, 7.056], [2.105, 7.246, 10.159], [8.376, 9.32, 8.297], [5.345, 1.336, 13.28], [6.633, 3.72, 11.677], [3.107, 3.1, 7.443], [0.102, 6.146, 7.278], [7.594, 2.522, 5.884], [7.888, 10.376, 6.017], [0.065, 2.813, 10.999], [9.104, 5.886, 6.749], [1.35, 9.315, 8.478], [0.17, 1.846, 13.988], [9.691, 0.275, 10.315], [0.496, 5.331, 11.249], [2.081, 4.222, 7.978], [1.308, 1.248, 7.753], [0.946, 4.78, 6.97], [2.177, 1.953, 5.37], [9.403, 1.322, 14.942], [8.712, 1.345, 8.077], [8.612, 7.656, 11.872], [7.343, 9.203, 7.017], [6.665, 4.953, 6.476], [5.585, 2.708, 12.435], [1.139, 9.95, 5.89], [2.303, 3.205, 12.129], [3.337, 6.183, 9.788], [8.544, 0.18, 9.201], [5.803, 9.532, 7.408], [6.145, 2.661, 7.947], [0.892, 7.412, 6.628], [7.179, 6.339, 8.635], [7.487, 4.333, 12.959], [1.519, 3.67, 9.352], [0.235, 1.234, 11.098], [2.012, 0.276, 8.865], [4.918, 3.121, 5.632], [3.1, 5.084, 10.937], [10.025, 1.533, 5.788], [1.728, 0.811, 10.394], [7.015, 9.376, 13.638], [5.987, 4.98, 10.874], [3.613, 2.255, 6.143], [4.813, 6.9, 9.782], [8.118, 9.064, 12.45], [1.751, 9.612, 21.726], [8.757, 7.94, 22.856], [0.018, 5.504, 21.248], [3.496, 6.309, 19.254], [8.778, 2.611, 20.618], [8.519, 2.642, 16.616], [8.767, 4.514, 21.753], [1.784, 7.422, 15.209], [5.276, 7.941, 19.081], [7.008, 6.695, 22.984], [1.858, 1.639, 18.796], [7.037, 1.06, 20.454], [5.255, 1.548, 22.43], [0.081, 8.856, 19.293], [5.311, 9.785, 18.06], [3.437, 1.283, 16.741], [7.067, 8.878, 19.52], [5.306, 1.783, 18.654], [3.498, 0.213, 22.263], [6.999, 0.212, 22.275], [5.255, 7.949, 22.85], [3.204, 8.982, 19.078], [3.511, 3.614, 20.205], [3.03, 8.922, 15.113], [-0.139, 3.396, 13.696], [3.51, 9.135, 23.566], [8.708, 1.815, 18.587], [8.758, 1.544, 22.446], [1.584, 2.196, 16.85], [3.583, 5.482, 17.352], [3.69, 0.452, 18.557], [3.518, 5.507, 21.246], [8.691, 9.695, 17.813], [1.757, 1.548, 22.428], [6.96, 6.32, 19.26], [1.746, 7.041, 21.049], [9.472, 10.004, 15.945], [3.613, 1.073, 20.484], [7.058, 1.19, 16.694], [2.01, 4.228, 17.37], [1.737, 2.609, 20.652], [5.268, 4.521, 21.743], [1.574, 1.641, 14.803], [-0.003, 0.21, 22.273], [5.248, 7.04, 21.044], [3.507, 6.693, 22.987], [-0.147, 5.837, 15.364], [0.003, 9.13, 23.575], [6.692, 0.451, 13.371], [7.039, 0.298, 18.54], [6.997, 9.133, 23.575], [7.911, 9.121, 15.009], [1.767, 4.518, 21.745], [0.008, 6.689, 22.993], [7.015, 3.612, 20.22], [7.023, 5.505, 21.246], [0.026, 3.627, 20.151], [0.4, 0.539, 16.982], [7.149, 5.981, 15.212], [5.256, 9.613, 21.714], [-0.093, 5.252, 17.3], [0.004, 6.155, 19.247], [-0.01, 5.31, 13.406], [8.757, 7.835, 19.045], [5.274, 2.642, 20.652], [1.754, 7.944, 22.855], [8.502, 4.405, 17.587], [8.798, 6.931, 17.262], [-0.047, 1.132, 20.518], [8.76, 7.037, 21.048], [8.751, 9.608, 21.729], [1.661, 7.698, 19.121], [0.038, 8.536, 15.287], [5.072, 4.863, 13.95], [6.99, 3.471, 15.446], [9.042, 6.709, 13.144], [3.208, 0.378, 14.624], [5.378, 2.377, 16.512], [4.802, 7.728, 15.26], [8.742, 7.205, 15.17], [3.454, 4.848, 12.872], [3.457, 1.752, 11.28], [6.907, 5.623, 17.288], [5.172, 4.322, 17.261], [5.286, 7.09, 17.285], [3.448, 6.294, 15.589], [4.005, 0.607, 12.737], [-0.2, 0.304, 18.791], [-0.088, 3.304, 16.527]]}, "run_times": ["melt and quench of 2 cells with the learned potential PET-MAD, 64 runs (161 atoms): 1,972 to 5,791 s each on 4 vCPUs (AMD EPYC, Intel Xeon).", "r²SCAN relaxation, 128 runs (161 atoms): 85 to 767 s each on 16 vCPUs (AMD EPYC, Intel Xeon).", "HSE06 single point, 4 runs (161 atoms): 411 to 1,130 s each on 16 vCPUs (AMD EPYC, Intel Xeon)."]}